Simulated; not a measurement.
{"formula": "CsCaErBr6", "space_group": "P312", "property": "refractive index and optical absorption", "method": {"name": "r²SCAN+rVV10 by independent particles, moved to HSE06's gap, without excitons, local fields, phonons or spin–orbit coupling", "program": "our DFT code", "known_error": "We have no test with 4f electrons held in the core, and in our tests on 54 other crystals with direct gaps over 1.2 eV, it missed the refractive index measured below the gap by 3% on average."}, "notes": ["The 4f electrons of Er are held in the core, so every transition from or to them is missing, and the real crystal can absorb light below these onsets.", "The onsets rest on HSE06's gap, which is too narrow in such halides, and leave out excitons, which lower a real edge and so take back part of that error. In our tests on five, that gap lay from 1.5 eV under the measured edge of absorption to 0.3 above it.", "The remaining notes are on the crystal's structure and ground state.", "Er is calculated as trivalent, with its 4f electrons held in the core, so their moment and levels are left out. Its PAW file is pslibrary's, regenerated with an added f projector that was set by agreement with VASP.", "The gap in r²SCAN+rVV10 is usually too narrow, but the 4f levels that are left out, above all Pr's and Tb's, can really lie inside a wide gap, and make the real one narrower still."], "structure": {"cell": {"a": 7.345, "c": 7.737}, "sites": [["Cs", "1a", 0, 0, 0], ["Ca", "1d", "1/3", "2/3", 0.5], ["Er", "1f", "2/3", "1/3", 0.5], ["Br", "6l", 0.3822, 0.0115, 0.7104]], "relaxed_in": "r²SCAN+rVV10", "starting_structure": "a calculated one from the Alexandria database"}, "values": {"refractive_index_at_long_wavelengths": 1.69, "electronic_permittivity": 2.86, "refractive_index_at_589_nm": 1.72, "birefringence_at_long_wavelengths": 0.003, "birefringence_at_589_nm": 0.003, "abbe_number": 34, "onset_of_direct_absorption_at_1_per_μm_eV": 6.09, "onset_above_band_gap_eV": 0.05, "onset_of_direct_absorption_at_10_per_μm_eV": 6.18, "direct_absorption_at_589_nm_per_μm": 0, "efficiency_of_an_ideal_solar_cell_0.5_μm_thick_by_direct_absorption_percent": 0.0}, "ground_state": {"method": "r²SCAN+rVV10", "program": "our DFT code", "energy_above_hull_meV_per_atom": 30, "magnetic_order_without_4f_moments": "none"}, "notes_on_the_results": {"notes": ["Every transition is moved up by 0.76 eV, which makes the least direct gap 6.06 eV, as in HSE06. That is also its band gap, to within 0.02 eV.", "The transition across r²SCAN+rVV10's least direct gap, at M, is weak: its Kane energy 2|p|²/m is 0.08 eV, as a mean over polarisations (0.04 across c and 0.15 along c). The first transition at that point whose mean Kane energy is 1 eV or more lies 0.32 eV higher.", "The polarisations' onsets lie close together: their spread, from where one reaches 1 per μm to where all do, is 0.02 eV.", "Up to 13 eV, the mean ε₂, smoothed by 0.1 eV, has peaks of 4.8 at 6.5 eV, 3.5 at 7.6 eV, 4.5 at 9.0 eV and 2.2 at 12.4 eV."]}, "run_times": {"this_property": ["Our DFT code, HSE06 single point with band energies (9 atoms, 3×3×3 k-mesh, bands at 6 k-points): 65 s on 16 vCPUs (Intel Xeon).", "Our DFT code, r²SCAN+rVV10 single point with independent-particle optics (9 atoms, 4×4×4 k-mesh, 107 bands, k·p interpolation between the k-points): 83 s on 4 vCPUs (Intel Xeon).", "Our DFT code, r²SCAN+rVV10 single point with independent-particle optics (9 atoms, 4×4×4 k-mesh, 1 k-point for the optics, 42 empty bands): 47 s on 4 vCPUs (Intel Xeon).", "Together these used 26 vCPU-minutes."]}}